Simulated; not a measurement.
{"formula": "C6H6NNaO3S", "space_group": "P2_1/c", "property": "Bader charges", "method": {"name": "r²SCAN+rVV10, with Bader's analysis of the density", "program": "our DFT code", "known_error": "In our tests on over 100 crystals, our DFT code's and VASP's mean charges of an element differed by 0.01 e in the median, and by about 0.3 e at most, in perchlorates, where our DFT code's match a calculation with all the electrons."}, "notes": ["Sites are numbered by element in the order of the structure's list, and are given only where an element's atoms differ by 0.05 e or more.", "A Bader charge is not an oxidation state: in a salt it's usually smaller, and in an alloy it also counts how the atoms share the space.", "Our own script averages the atoms' charges, and gives any maximum of the density on a bond between two like atoms of a non-metal or metalloid to those atoms.", "The remaining notes are on the crystal's structure and ground state.", "The gap in r²SCAN+rVV10 is typically 20 to 30% too narrow, by our tests."], "values": {"mean_charges_e": {"Na": 0.9, "C": 0.02, "O": -1.43, "N": -1.27, "H": 0.19, "S": 3.39}, "charges_of_unlike_sites_e": {"C1": -0.2, "C2": 0.47, "C3": -0.02, "C4": -0.03, "C5": -0.02, "C6": -0.04, "H1": 0.46, "H2": 0.45, "H3": 0.08, "H4": 0.04, "H5": 0.04, "H6": 0.05}, "mean_basin_volumes_Å3": {"Na": 8.4, "C": 11.5, "O": 16.7, "N": 15.2, "H": 6.0, "S": 5.0}}, "structure": {"cell": {"a": 13.812, "b": 4.894, "c": 11.263, "beta": 98.41}, "sites": [["Na", "4e", 0.054, 0.0163, 0.134], ["C", "4e", 0.2431, 0.4999, 0.8924], ["C", "4e", 0.2557, 0.1759, 0.2969], ["C", "4e", 0.3188, 0.6688, 0.9445], ["C", "4e", 0.3456, 0.1692, 0.2533], ["C", "4e", 0.4081, 0.6682, 0.9017], ["C", "4e", 0.4204, 0.5002, 0.8051], ["O", "4e", 0.0653, 0.6667, 0.8329], ["O", "4e", 0.0888, 0.242, 0.4555], ["O", "4e", 0.1391, 0.7015, 0.043], ["N", "4e", 0.1799, 0.1629, 0.7434], ["H", "4e", 0.1373, 0.0795, 0.7999], ["H", "4e", 0.1965, 0.0245, 0.6826], ["H", "4e", 0.3061, 0.6973, 0.5174], ["H", "4e", 0.3556, 0.1982, 0.6787], ["H", "4e", 0.4673, 0.7027, 0.443], ["H", "4e", 0.4896, 0.4985, 0.7703], ["S", "4e", 0.1257, 0.5327, 0.9353]], "relaxed_in": "r²SCAN+rVV10", "starting_structure": "a measured one from the Crystallography Open Database"}, "ground_state": {"method": "r²SCAN+rVV10", "program": "our DFT code", "energy_above_hull_meV_per_atom": 165, "magnetic_order": "none"}, "notes_on_the_results": {"notes": ["The basins leave out 3% of the cell, where the density is under 0.001 electrons per bohr³.", "The remaining notes are on the crystal's structure and ground state.", "Its volume ends 5% smaller than in the measured structure from which it began. The calculation leaves out thermal and zero-point expansion."]}, "run_times": {"this_property": ["Our DFT code, r²SCAN+rVV10 single point with Bader charges (72 atoms, 60 k-points): 52 s on 16 vCPUs (AMD EPYC)."]}}